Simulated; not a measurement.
{"property": "core-level binding energies and their shifts (XPS)", "surface": "hydroxylated anatase TiO₂(001), with 4.7 terminal OH per nm²", "species": "What this step leaves on the surface.", "step": "Later ligand exchange, on hydroxylated anatase TiO₂(001), with 4.7 terminal OH per nm²: first Ti(C₅Me₅)(OMe)₃ binds at O–H and loses OMe as MeOH; and in this step the grafted group loses OMe as MeOH to another O–H", "equation": "O–H* + O–Ti(C₅Me₅)(OMe)₂* → (O)₂Ti(C₅Me₅)(OMe)* + MeOH", "notation": "A star marks what is bound to the surface. The atoms before a grafted atom count the surface's hydrogens that its ligands have taken, and it may be bonded to more. C₅Me₅ is pentamethylcyclopentadienyl and OMe is methoxo.", "molecules": ["Ti(C₅Me₅)(OMe)₃, trimethoxo(pentamethylcyclopentadienyl)titanium", "MeOH, methanol"], "structure_from": "r²SCAN+rVV10 in our DFT code relaxed it, after a search with a learned potential. In that functional the step's energy is +0.41 eV, where a negative one is downhill. That doesn't show that the step occurs, and the product may have lower forms.", "series": ["Core levels after a step on several surfaces: first Ti(C₅Me₅)(OMe)₃ binds at X–H and loses OMe as MeOH; and in this step the grafted group loses OMe as MeOH to another X–H, changing the surface", "Core levels after a step on hydroxylated anatase TiO₂(001), with 4.7 terminal OH per nm²: first a precursor of Ti binds at O–H and loses OMe as MeOH; and in this step the grafted group loses OMe as MeOH to another O–H, changing the rest of the precursor", "Core levels after a step on hydroxylated anatase TiO₂(001), with 4.7 terminal OH per nm²: Ti(C₅Me₅)(OMe)₃ loses one OMe after another, the first as it arrives from the gas, changing the number of ligands already lost"], "slab": "The slab was cut from the bulk crystal, with 4 trilayers, of which the lowest 2 are held. Split water has opened every third row of its Ti–O–Ti bridges, at places that were sought with the learned potential PET-MAD and ranked in r²SCAN+rVV10. Its back has the same ending, which is held too. Here its cell has 79 O, 37 Ti, 28 H and 11 C in all, on 1.28 nm², which makes 0.78 of the added species per nm². The spacing of the opened rows is this cell's, and the slab leaves out the real clean face's reconstruction. One OH in six gives no hydrogen bond.", "definition": "A binding energy is the energy that takes one electron out of that atom's core shell, with the other electrons relaxed and the nuclei held, as in the main line of an X-ray photoelectron spectrum (XPS). It counts from the clean face's vacuum level, with the substrate's own lines held where they are on the clean face, as spectra are aligned in practice. A measured spectrum counts from the sample's Fermi level, and so lies several eV lower, so it's the distances between the lines here, the substrate's included, that compare with one. A shift is this line less the other, so that a positive one is a higher binding energy. Its initial-state part is the change in the depth of the shell's Kohn–Sham level without a hole, and its final-state part is the rest, which is negative where the hole is better screened. Satellites, multiplets and vibrations are left out.", "method": "Plane-wave PAW DFT in VASP 6.6.1, in r²SCAN, HSE06 and PBEsol, all on that one structure, with a cutoff of 450 eV, real-space projectors, Gaussian smearing of 0.05 eV, a shifted 2×2 mesh, and the Coulomb kernel cut off across the vacuum. The PAW files are O, Ti_sv, H and C. Each energy is the difference of two self-consistent total energies, with and without the hole (ΔSCF). The hole is spherical and has no spin, and the rest of the core is frozen. The runs have no spin. The electron leaves the slab. Our own classical correction turns the thin slab, with a hole in every cell, into a thick solid with one hole. It treats the hole as a charge in a layered dielectric (after Komsa and Pasquarello, Phys. Rev. Lett. 110, 095505, 2013), whose permittivity is the slab's own answer to a field in r²SCAN. With a hole the bands' fillings are held, with few or no empty bands, so VASP's warnings of too few bands and of their order are expected. The energy is minimised until a step gains under 3 meV, or for at most 16 steps (twice, if those still gain over 30), in PBEsol from the ground state's orbitals, and then in each other functional from the last one's. That aims at the state which grows out of the ground state, though where the hole pulls an empty level down, electrons can drift into it. HSE06 took one point of that mesh, plus r²SCAN's change from there to the whole mesh. Charges are Bader's, from critic2, and count the hole's own. They're only a rough guide to a shift, since a hole makes its atom's basin swell, and the border between two atoms of one element moves easily. So a species' gain of Bader electrons overstates what the hole draws from the slab, most of all where its atom is bonded to the surface. A bond here is a distance within about 0.4 Å of the sum of two covalent radii.", "scale": "The calculation gives only differences, so each functional is made to match one measured line of each element, which no shift depends on: Ti 2p3/2 at 453.8 eV from the Fermi level in titanium (as given by the X-Ray Data Booklet), with HSE06 made to match r²SCAN on TiCl4 gas instead; O 1s at 539.9 eV in H2O gas (as given by Ozaki et al., 2016); C 1s at 290.84 eV in CH4 gas (as given by Wang and Chong, 2025). ", "known_errors": "Our lab check was on OH, water and small molecules on oxides, half of them on TiO₂. r²SCAN missed 14 measured shifts between two lines of one element in one sample by 0.30 eV on average, or 11% of their mean size (HSE06 by 0.31 eV and PBEsol by 0.29 eV), and by 1.1 at most, and had the right sign in 14 of the 14 of 0.2 eV or more. It missed 4 distances between lines of unlike elements by 0.34 eV on average, or 0.16% (HSE06 by 0.26 eV and PBEsol by 0.53 eV), and by 0.5 at most. That met our own marks. It had no case like this one, with such a species on this sort of substrate, so these values' errors may be larger. A transition metal's own line in a compound is less sure: r²SCAN missed 6 measured shifts of Ti, Cr, Fe and Co between gases by 0.45 eV on average, or 18% (HSE06 by 0.30 eV). The scale of Ti is set in a metallic crystal, and carries over to other materials less well. On such scales r²SCAN's binding energies of gases were off from measurements by -0.1 to +0.1 eV for Sn, -1.2 to -0.3 eV for Ti, -1.1 to -0.3 eV for Cr, +0.3 to +0.4 eV for Fe and +0.2 to +0.9 eV for Co (at most 0.3%), and no other element was tested. A distance between such a line and another element's has that error too, and shifts between like compounds should be surer. On the molecules by which we chose the PAW files, r²SCAN's shifts differed on average from those of all-electron PySCF, whose whole core relaxes, by 0.09 eV for Ti (3%; 3 molecules; 0.10 eV in the final-state part alone), 0.03 eV for O (2%; 8 molecules; 0.05 eV in the final-state part alone) and 0.05 eV for C (1%; 10 molecules; 0.03 eV in the final-state part alone). In tests on a few insulators and semiconductors, a line moved by 0.03 eV on average and 0.16 at most with the holes twice as far apart, at the same coverage (21 holes, in PBEsol); by 0.03 eV on average and 0.10 at most with a thicker slab (9 holes, in PBEsol); by 0.01 eV on average and 0.08 at most with a finer k-mesh (15 holes, in PBEsol); by 0.03 eV on average and 0.13 at most with a cutoff of 600 eV and exact projectors (9 holes, in r²SCAN). Between our thin slabs of one compound, the distance of the substrate's own lines from each other varies by up to about 0.4 eV (0.7 in SrTiO₃). No shift of a surface species from a free molecule was checked against measurements, and such a one also has the error of the face's vacuum level. The lines are for this coverage, and include the field of the species in the other cells. In three PBEsol tests outside metals, a quarter of the coverage moved a line by 0.14 to 0.37 eV, or 14 to 27% of the species' change to the vacuum level. A line also depends on its structure: bonds 0.02 Å shorter moved one molecule's Hf 4f by 0.22 eV.", "substrate": {"about": "Its own lines are of a hole on one atom near the clean slab's middle, which is only 5 Å under its outermost atoms, moved by their initial-state shifts to the mean of that element's atoms there.", "binding_energy_eV": {"Ti 2p3/2": {"r²SCAN": 463.5, "HSE06": 463.84, "PBEsol": 463.03}, "O 1s": {"r²SCAN": 535.65, "HSE06": 535.76, "PBEsol": 535.69}}, "standard_deviation_of_those_atoms'_levels_in_r²SCAN_eV": {"Ti": 0.06, "O": 0.12}, "electronic_permittivity_in_the_slab's_middle_in_r²SCAN": 5.7, "change_of_the_vacuum_level_from_the_clean_face's_in_r²SCAN_eV": -1.06}, "lines": [{"line": "Ti 2p3/2", "atom": "Ti1", "which_is": "Ti in C11H18OTi, bonded to O and 5 C, and to 2 O of the surface", "atoms_like_it_with_itself": 1, "bond_lengths_ang": {"O": [1.77], "C": [2.33, 2.33, 2.39, 2.39, 2.45], "surface O": [1.91, 1.91]}, "height_over_the_clean_face's_outermost_heavy_atom_ang": 1.1, "binding_energy_eV": {"r²SCAN": 462.22, "HSE06": 462.22, "PBEsol": 461.96}, "shifts": [{"from": "the substrate's own line", "eV": {"r²SCAN": -1.28, "HSE06": -1.62, "PBEsol": -1.07}, "initial-state_part_in_r²SCAN_eV": -1.21, "final-state_part_in_r²SCAN_eV": -0.07}, {"from": "free Ti(C5Me5)(OMe)3's Ti bonded to 3 O and 5 C", "eV": {"r²SCAN": 0.75, "HSE06": 0.75, "PBEsol": 0.72}, "initial-state_part_in_r²SCAN_eV": 1.82, "final-state_part_in_r²SCAN_eV": -1.07}], "in_r²SCAN": {"bader_charge_without_and_with_the_hole_e": [2.08, 1.82], "species'_gain_of_bader_electrons_with_the_hole": 0.41, "correction_for_the_hole's_images_already_included_eV": 2.93}}, {"line": "O 1s", "atom": "O2", "which_is": "O in C11H18OTi, bonded to C and Ti", "atoms_like_it_with_itself": 1, "bond_lengths_ang": {"C": [1.39], "Ti": [1.77]}, "height_over_the_clean_face's_outermost_heavy_atom_ang": 1.1, "binding_energy_eV": {"r²SCAN": 536.83, "HSE06": 536.8, "PBEsol": 536.94}, "shifts": [{"from": "the substrate's own line", "eV": {"r²SCAN": 1.18, "HSE06": 1.05, "PBEsol": 1.25}, "initial-state_part_in_r²SCAN_eV": 0.32, "final-state_part_in_r²SCAN_eV": 0.86}, {"from": "free Ti(C5Me5)(OMe)3's O bonded to C and Ti", "eV": {"r²SCAN": 0.61, "HSE06": 0.61, "PBEsol": 0.58}, "initial-state_part_in_r²SCAN_eV": 1.85, "final-state_part_in_r²SCAN_eV": -1.24}], "in_r²SCAN": {"bader_charge_without_and_with_the_hole_e": [-1.12, -0.69], "species'_gain_of_bader_electrons_with_the_hole": 0.19, "correction_for_the_hole's_images_already_included_eV": 2.87}}, {"line": "C 1s", "atom": "C3", "which_is": "C in C11H18OTi, bonded to 3 H and O", "atoms_like_it_with_itself": 1, "bond_lengths_ang": {"H": [1.09, 1.09, 1.09], "O": [1.39]}, "height_over_the_clean_face's_outermost_heavy_atom_ang": 1.5, "binding_energy_eV": {"r²SCAN": 291.81, "HSE06": 291.87, "PBEsol": 291.71}, "shifts": [{"from": "free Ti(C5Me5)(OMe)3's C bonded to 3 H and O", "eV": {"r²SCAN": 0.35, "HSE06": 0.4, "PBEsol": 0.3}, "initial-state_part_in_r²SCAN_eV": 1.44, "final-state_part_in_r²SCAN_eV": -1.09}], "in_r²SCAN": {"bader_charge_without_and_with_the_hole_e": [0.47, -0.51], "species'_gain_of_bader_electrons_with_the_hole": 0.13, "correction_for_the_hole's_images_already_included_eV": 2.89}}, {"line": "C 1s", "atom": "C4", "which_is": "C in C11H18OTi, bonded to 3 C and Ti", "atoms_like_it_with_itself": 5, "bond_lengths_ang": {"C": [1.42, 1.42, 1.49], "Ti": [2.45]}, "height_over_the_clean_face's_outermost_heavy_atom_ang": 2.5, "binding_energy_eV": {"r²SCAN": 289.86, "HSE06": 290.03, "PBEsol": 289.93}, "shifts": [{"from": "free Ti(C5Me5)(OMe)3's C bonded to 3 C and Ti", "eV": {"r²SCAN": 0.3, "HSE06": 0.33, "PBEsol": 0.24}, "initial-state_part_in_r²SCAN_eV": 1.26, "final-state_part_in_r²SCAN_eV": -0.96}], "in_r²SCAN": {"bader_charge_without_and_with_the_hole_e": [-0.14, -1.22], "species'_gain_of_bader_electrons_with_the_hole": 0.19, "range_of_the_like_atoms'_initial-state_shifts_from_this_one_eV": [-0.02, 0.06], "correction_for_the_hole's_images_already_included_eV": 2.98}}, {"line": "C 1s", "atom": "C5", "which_is": "C in C11H18OTi, bonded to 3 H and C", "atoms_like_it_with_itself": 5, "bond_lengths_ang": {"H": [1.09, 1.09, 1.09], "C": [1.49]}, "height_over_the_clean_face's_outermost_heavy_atom_ang": 2.7, "binding_energy_eV": {"r²SCAN": 290.32, "HSE06": 290.39, "PBEsol": 290.26}, "shifts": [{"from": "free Ti(C5Me5)(OMe)3's C bonded to 3 H and C", "eV": {"r²SCAN": -0.01, "HSE06": 0.02, "PBEsol": -0.06}, "initial-state_part_in_r²SCAN_eV": 0.89, "final-state_part_in_r²SCAN_eV": -0.9}], "in_r²SCAN": {"bader_charge_without_and_with_the_hole_e": [0.0, -1.14], "species'_gain_of_bader_electrons_with_the_hole": 0.12, "range_of_the_like_atoms'_initial-state_shifts_from_this_one_eV": [-0.21, 0.34], "correction_for_the_hole's_images_already_included_eV": 3.02}}, {"line": "O 1s", "atom": "O6", "which_is": "surface O bonded to Ti, and to Ti of the species", "atoms_like_it_with_itself": 2, "bond_lengths_ang": {"Ti": [1.82], "species Ti": [1.91]}, "hydrogen_bonds": ["accepted from O, 1.60 Å from the H"], "height_over_the_clean_face's_outermost_heavy_atom_ang": 0.0, "binding_energy_eV": {"r²SCAN": 535.68, "HSE06": 535.71, "PBEsol": 535.77}, "shifts": [{"from": "the substrate's own line", "eV": {"r²SCAN": 0.03, "HSE06": -0.05, "PBEsol": 0.08}, "initial-state_part_in_r²SCAN_eV": -0.18, "final-state_part_in_r²SCAN_eV": 0.21}], "in_r²SCAN": {"bader_charge_without_and_with_the_hole_e": [-1.15, -0.73], "correction_for_the_hole's_images_already_included_eV": 2.69}}], "agreement_of_the_functionals": {"shifts_whose_sign_they_agree_on": 6, "shifts_whose_sign_they_disagree_on": 0, "other_shifts_within_0.1_eV_of_zero_in_one_or_more": 2, "their_mean_span": "0.15 eV, or 27% of the shifts' mean size"}, "clean_face's_top_atoms'_binding_energies_in_r²SCAN_eV": ["O bonded to H and Ti, 0.1 Å deep: 536.17", "O bonded to H and Ti, 0.1 Å deep: 536.97", "Ti bonded to 5 O, 1.7 Å deep: 463.21", "O bonded to 2 Ti, 0.9 Å deep: 535.73", "O bonded to 3 Ti, 1.9 Å deep: 535.79", "O bonded to 3 Ti, 3.5 Å deep: 535.63"], "structure": {"about": "In Å, with z along the outward normal. The atoms with lines are numbered, and the rest of the species and the slab's nearest atoms follow.", "cell_ang": [[11.325, 0.0, 0.0], [0.0, 11.325, 0.0], [0.0, 0.0, 26.0]], "atoms": ["Ti1 0.00 0.00 0.00", "O2 -0.04 1.77 0.01", "C3 -0.18 3.10 0.37", "C4 0.00 -2.01 1.39", "C5 -2.58 -1.66 1.58", "O6 1.52 -0.34 -1.10", "C 1.62 1.10 2.69", "C 0.71 0.02 2.22", "C 1.15 -1.23 1.70", "C 2.58 -1.63 1.59", "C -0.02 -3.46 1.01", "C -1.15 -1.23 1.69", "C -0.72 0.02 2.22", "C -1.63 1.10 2.69", "H 2.24 0.75 3.52", "H 1.07 1.97 3.03", "H 2.31 1.43 1.90", "H 3.18 -0.87 1.08", "H 2.70 -2.56 1.03", "H 3.01 -1.78 2.58", "H -0.73 -3.66 0.21", "H -0.33 -4.05 1.88", "H 0.96 -3.80 0.69", "H -2.66 -2.62 1.07", "H -3.03 -1.76 2.57", "H -3.18 -0.94 1.02", "H -2.42 1.31 1.96", "H -1.10 2.03 2.88", "H -2.13 0.80 3.61", "H 0.42 3.34 1.25", "H -1.24 3.33 0.58", "H 0.15 3.75 -0.45", "H 1.86 9.43 -1.20", "Ti 1.89 0.64 -2.59", "O -1.49 -0.39 -1.12", "O -2.24 8.47 -1.40", "O 1.96 8.45 -1.30", "H -1.94 9.41 -1.26", "O 0.01 0.57 -3.13", "O 0.01 3.93 -3.16", "H -4.27 8.48 -1.18", "O 1.97 2.34 -2.03", "O -1.98 2.32 -2.04", "Ti 1.90 3.99 -2.81", "O 1.88 5.62 -2.00", "O 3.75 0.32 -3.03", "O -1.83 5.60 -1.97", "Ti -1.88 3.98 -2.80", "Ti -1.90 7.27 -2.69", "H -5.65 9.96 -1.06", "Ti -1.88 0.62 -2.60", "O -5.72 10.95 -1.07", "O -0.01 7.52 -3.09", "Ti 1.91 7.32 -2.65", "O 1.89 0.14 -4.58", "O -5.23 8.41 -1.33"]}, "run_times": ["the ground state of a slab in VASP, in PBEsol and then r²SCAN, with its answer to a field (155 atoms): 1,781 s on 16 vCPUs (AMD EPYC).", "the ground state of a slab in VASP, in PBEsol and then r²SCAN and then HSE06 (155 atoms): 3,622 s on 16 vCPUs (Intel Xeon).", "a core hole of a slab in VASP, in PBEsol and then r²SCAN, 6 runs (155 atoms): 718 to 921 s each on 16 vCPUs (AMD EPYC, Intel Xeon).", "a core hole of a slab in VASP, in PBEsol and then r²SCAN and then HSE06, 6 runs (155 atoms): 2,979 to 3,879 s each on 16 vCPUs (AMD EPYC, Intel Xeon)."]}